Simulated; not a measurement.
{"what": "the O 1s XPS line, atom by atom", "series": ["the O 1s line in this stack, by the atom's bonds and depth, with typical atoms of the commonest and the most unlike bondings"], "stack": "GeO₂ on Ge(111)", "model": "The clean cell has 187 atoms and is 12.0 × 10.6 Å in the plane. It repeats 16 Å of Ge and 12 Å of amorphous GeO₂, with no vacuum. In the plane the Ge has r²SCAN's lattice constant (a = 5.677 Å). The film is one small, fully bonded network of about 3.7 g/cm³, which stands in for the glass. The channel's atoms with one, two and three bonds to O number 7, 0 and 1 at interface 1, and 7, 0 and 1 at interface 2. The cell is one of 48 networks that were annealed by switching bonds under a model of springs, with four H atoms on chosen sorts of site. The learned potential PET-MAD relaxed the lowest, and r²SCAN chose among eight for a low energy, a clean gap, a small field in the channel and a usual density. The cell was aged until 47 anneals and pushes with PET-MAD proposed nothing that r²SCAN put 0.01 eV lower. r²SCAN then relaxed its atoms and its period. A real interface has many local structures, and this is only one.", "method": "XPS binding energies by ΔSCF in VASP 6.6.1, with plane waves to 420 eV and PAW potentials, in the screened hybrid HSE06, the meta-GGA r²SCAN and the GGA PBEsol, each self-consistent. A binding energy is the total energy with one core electron taken from one atom, less the ground state's, with the atoms held. The valence electrons relax about the hole. The hole is spherical and has no spin, and the other core electrons are frozen, so there are no multiplets, spin–orbit splittings, satellites or widths. The structures were relaxed beforehand in our DFT code's HSE06. The runs have the one k-point (¼, ¼, ¼). The electron leaves the cell, and the hole's periodic images are removed by this study's own solution of Komsa and Pasquarello's model, with the layers' calculated optical permittivities. That leaves a lone hole at its nearest interface, with the thick layer on each side going on for ever, and with any layer of under 8.5 Å between them as it is. No layer has free carriers. The PAW files are Ge_d_GW, H and O. VASP's warning from BRMIX comes once, as a charged cell's run starts from neutral atoms' densities, and is harmless there. Where mixing didn't settle, a run went on by direct minimisation, and any error from FEXCP is that first try's.", "known_errors": "Against measurements, this study's HSE06 values (r²SCAN's at metals) were off on average by 0.32 eV (28.4%) in 55 shifts of atoms at interfaces or defects (with the right sign in 50 of the 51 of 0.3 eV or more), 0.33 eV (12.1%) in 16 shifts between layers (with the right sign in 16 of the 16 of 0.3 eV or more) and 0.42 eV (42% of a typical shift of 1 eV) in 38 lines counted from another element's or from a metal's Fermi level. Our marks are 25% with nine right signs in ten for each of the first two groups, and 0.5 eV for the third. By those, the first misses. Without GeO₂'s values, whose miss led us to change Ge's PAW file, the first group was 0.29 eV (26.6%) off, and the first misses. 49 more measured values have no calculated one. A measured peak's assignment to a bonding is itself often inferred, and some were measured on another shell, as Ga's and Ge's 3d. Of the shifts in the first two groups, O's 12 were 0.50 eV (32.1%) off. As a test of the frozen core, HSE06's shifts between gas molecules were set against all-electron ΔSCF in PySCF: O 1s was, on average over 15 shifts, 0.02 eV (1%) off. In r²SCAN, a cell of twice the area moved six shifts in three clean stacks by up to 0.04 eV (4% of a shift of 1 eV), and a 4 × 4 mesh of k-points by up to 0.01. A shift between two layers includes this model's interface dipole. Its error can only be judged from the band offsets, which have the functional's own error too. In our DFT code's HSE06 its barrier for holes from Ge into amorphous GeO₂, as a mean over its interfaces, is 0.59 eV (15%) under the median of 3 laboratories' measurements, which span 0.9 eV.", "conventions": "A shift is positive where the binding energy is higher, and counts from a layer's mean line in the clean stack: O 1s from that of the amorphous GeO₂. A mean line is that of the layer's regular inner atoms, with their mean initial state and the mean screening of up to three of them. A shift's initial-state part is that of the core's Kohn–Sham level in the ground state, and its final-state part is the rest, which comes from how the hole is screened. Each binding energy is calculated as a difference from the same line in a gas, and put on an absolute scale by the measured O 1s at 539.9 eV in H₂O (as given in Huang, J. Chem. Theory Comput., 20, 7990, 2024). A shift uses no measured value. The valence edge of Ge is its bulk's, at the layer's middle in the clean stack, in each functional's own bands, and a crystal's includes spin–orbit coupling. Its distance from this cell's last filled level is our DFT code's, with r²SCAN's for PBEsol. A measurement from the Fermi level is higher by that level's height over the edge. An IAO charge is an atom's charge in our DFT code's intrinsic atomic orbitals, in HSE06, without the hole. Atoms keep their numbers in the clean stack. A depth counts from the plane that divides two layers, which an interface's own atoms can lie on either side of. Both interfaces are Ge(111) under GeO₂.", "mean_lines": [{"line": "O 1s", "layer": "amorphous GeO₂", "inner_atoms": 29, "of_which_a_hole_counts_in_the_mean": 3, "shift_eV": "the zero", "O 1s binding energy from the valence edge of Ge, eV": {"HSE06": 531.39, "r²SCAN": 531.59, "PBEsol": 531.78}, "standard_deviation_of_their_initial_state_shifts_in_PBEsol_eV": 0.15, "slope_of_the_layer's_initial_state_shifts_along_z_in_PBEsol_eV_per_nm": 0.29, "part of the line that is screening by the other layers, in the continuum model, eV": -0.21}], "atoms_with_a_hole": [{"atom": "O158", "place": "0.6 Å into the amorphous GeO₂ from interface 1", "bonds_angstrom": {"Ge113": 1.752, "Ge82": 1.792}, "bond_angles_degrees": [135], "iao_charge": -0.84, "O 1s shift, eV": {"HSE06": -1.04, "r²SCAN": -1.01, "PBEsol": -0.99}, "parts_of_PBEsol's_shift_eV": {"initial_state": -0.16, "final_state": -0.83}}, {"atom": "O133", "place": "4.6 Å into the amorphous GeO₂ from interface 1", "bonds_angstrom": {"Ge116": 1.744, "Ge103": 1.747}, "bond_angles_degrees": [129], "iao_charge": -0.84, "O 1s shift, eV": {"HSE06": 0.01, "r²SCAN": -0.01, "PBEsol": -0.03}, "parts_of_PBEsol's_shift_eV": {"initial_state": 0.05, "final_state": -0.08}}, {"atom": "O177", "place": "5.5 Å into the amorphous GeO₂ from interface 1", "bonds_angstrom": {"Ge109": 1.735, "Ge100": 1.744}, "bond_angles_degrees": [135], "iao_charge": -0.84, "O 1s shift, eV": {"HSE06": -0.14, "r²SCAN": -0.12, "PBEsol": -0.11}, "parts_of_PBEsol's_shift_eV": {"initial_state": -0.18, "final_state": 0.07}}, {"atom": "O139", "place": "5.7 Å into the amorphous GeO₂ from interface 1", "bonds_angstrom": {"Ge124": 1.728, "Ge97": 1.741}, "bond_angles_degrees": [142], "iao_charge": -0.83, "O 1s shift, eV": {"HSE06": -0.03, "r²SCAN": -0.02, "PBEsol": -0.02}, "parts_of_PBEsol's_shift_eV": {"initial_state": -0.03, "final_state": 0.01}}, {"atom": "O95", "place": "5.2 Å into the amorphous GeO₂ from interface 2", "bonds_angstrom": {"H96": 0.966, "Ge109": 1.734}, "bond_angles_degrees": [111], "iao_charge": -0.8, "O 1s shift, eV": {"HSE06": 0.28, "r²SCAN": 0.29, "PBEsol": 0.26}, "parts_of_PBEsol's_shift_eV": {"initial_state": -0.41, "final_state": 0.67}}], "agreement_of_the_functionals_on_those_shifts": {"margin": 0.1, "all methods": {"on_each_atom's_sign": {"agree": 3, "disagree": 0, "too_close_to_tell": 2}, "on_each_pair's_order": {"agree": 7, "disagree": 0, "too_close_to_tell": 3}}, "r²SCAN against HSE06": {"on_each_atom's_sign": {"agree": 3, "disagree": 0, "too_close_to_tell": 2}, "on_each_pair's_order": {"agree": 8, "disagree": 0, "too_close_to_tell": 2}, "mean_difference": 0.01, "mean_absolute_difference_as_percent_of_the_mean_size": 6.0, "mean_absolute_difference_in_changes_between_atoms_as_percent_of_their_mean_size": 3.9}, "PBEsol against HSE06": {"on_each_atom's_sign": {"agree": 3, "disagree": 0, "too_close_to_tell": 2}, "on_each_pair's_order": {"agree": 7, "disagree": 0, "too_close_to_tell": 3}, "mean_difference": 0.006, "mean_absolute_difference_as_percent_of_the_mean_size": 10.0, "mean_absolute_difference_in_changes_between_atoms_as_percent_of_their_mean_size": 8.2}}, "PBEsol's initial-state shifts of all the O atoms, with no hole": [{"layer": "amorphous GeO₂", "bonded_to": "two Ge", "atoms": 63, "mean_eV": -0.04, "range_eV": [-0.49, 0.35]}, {"layer": "amorphous GeO₂", "bonded_to": "one Ge and one H", "atoms": 1, "mean_eV": -0.41}], "median minutes for one hole on 32 CPUs, with each functional starting from the last one's orbitals": {"PBEsol": 5.3, "r²SCAN": 6.9, "HSE06": 44.4}, "run_times": ["single points of the ground state in VASP, in PBEsol, then r²SCAN, then HSE06 (187 atoms): 4,491 s on 32 vCPUs (Intel Xeon).", "single points with a core hole in VASP, in PBEsol, then r²SCAN, then HSE06, 5 runs (187 atoms): 2,565 to 6,628 s each on 32 vCPUs (AMD EPYC, Intel Xeon)."]}